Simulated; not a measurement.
{"formula": "Sc0.625Y0.375AlO3", "space_group": "Pnma", "property": "random alloy", "of": {"alloy": "Sc1-xYxAlO3", "x": 0.375}, "method": {"name": "r²SCAN on a special quasirandom cell of 120 atoms, at 0 K and without the entropy of mixing; the gap is HSE06's without spin–orbit coupling, self-consistent on one k-point, plus what a dense mesh adds in the end members, and with degenerate band edges averaged", "program": "The DFT code, and icet 4.0 for the arrangement", "known_error": "In our tests on 19 crystals other than halides to which it gave over 6 eV, HSE06 missed the measured gap, mostly an edge of absorption, by 0.65 eV on average, and was usually too narrow; in 15 alloys, mostly of tetrahedral semiconductors, its bowing was 0.2 eV off on average."}, "notes": ["A point with no name holds a band edge of an end member, and in the alloy may lie on a valley's slope.", "The formation energy is relative to hcp Y (ferromagnetic in r²SCAN, unlike the real metal; the moments lower that metal by about 40 meV per Y atom), hcp Sc (ferromagnetic in r²SCAN, unlike the real metal; the moments lower that metal by about 40 meV per Sc atom), fcc Al and O₂ molecules.", "Coordinates of k are in the reciprocal axes of the conventional cell."], "structure": {"cell": {"a": 5.273, "b": 7.277, "c": 5.027}, "sites": [[{"Sc": 0.625, "Y": 0.375}, "4c", 0.0641, 0.25, 0.4815], ["Al", "4a", 0, 0, 0], ["O", "4c", 0.4641, 0.25, 0.6076], ["O", "8d", 0.1989, 0.5558, 0.697]], "relaxed_in": "r²SCAN", "starting_structure": "one between the relaxed ScAlO3 and YAlO3, both begun in the structure of ScAlO3, which is a measured one from the Crystallography Open Database"}, "values": {"band_gap_eV": 6.54, "band_gap_with_spin_orbit_eV": 6.53, "gap_type": "indirect", "valence_top_at": "Γ", "conduction_bottom_at": "near k = (0, 0, 0.43)", "least_direct_gap_eV": 6.73, "gaps_to_the_conduction_edge_at_other_points_eV": {"near k = (0, 0, 0.27)": 6.66, "near k = (0, 0.43, 0)": 6.67, "zone-boundary point k = (0, 0.5, 0.5)": 6.69, "near k = (0, 0, 0.13)": 6.72, "near k = (0.33, 0, 0)": 6.75, "zone-boundary point k = (0.5, 0, 0)": 6.81}, "bowing_at_this_x_eV": 1.82, "end_members_gaps_in_this_structure_eV": {"ScAlO3": 6.57, "YAlO3": 7.36}, "mixing_energy_meV_per_atom": 16.9, "interaction_parameter_eV_per_shared_site": 0.36, "formation_energy_eV_per_atom": -3.578, "density_g_per_cm3": 4.7, "volume_Å3_per_atom": 9.65, "volume_above_vegards_law_percent": 0.3}, "ground_state": {"method": "r²SCAN", "program": "dft", "energy_above_hull_meV_per_atom": 37}, "notes_on_the_results": {"notes": ["The bowing is of the gap from Γ to near k = (0, 0, 0.43), which is 6.57 eV in ScAlO3 and 7.62 in YAlO3.", "Among measured and predicted phases the hull is of Y3Al5O12 (Ia-3d), Sc3AlO6 (R-3) and Al2O3 (R-3c), and lies 20 meV per atom below the end members in this structure, from which the mixing energy is taken.", "The structure is the supercell's average, in ScAlO3's symmetry, and the atoms lie up to 0.16 Å from its sites. A learned potential took the relaxation's first steps, and DFT finished it."]}, "run_times": {"this_property": ["r²SCAN single point, 2 runs (20 atoms): 8 s (216 k-points) and 9 s (72 k-points, spin-polarised) on 4 vCPUs (AMD EPYC).", "r²SCAN relaxation (20 atoms, 72 k-points, 5 steps): 8 s on 4 vCPUs (AMD EPYC 9R45).", "r²SCAN single point with band energies, 2 runs (20 atoms, 72 k-points): 10 s (bands at 30 k-points) and 27 s (bands at 91 k-points) on 4 vCPUs (Intel Xeon).", "The learned potential PET-MAD, first guess at the structure, which DFT may not use (20 atoms): 14 s on 4 vCPUs (Intel Xeon).", "r²SCAN single point, 5 runs (20 atoms): from 11 s (48 k-points) to 27 s (200 k-points) on 4 vCPUs (Intel Xeon), summing to 94 s.", "r²SCAN relaxation, 2 runs: 9 s (20 atoms, 54 k-points, 5 steps) and 55 s (120 atoms, 2×2×2 k-mesh, 6 steps) on 16 vCPUs (Intel Xeon).", "r²SCAN relaxation (20 atoms, 36 k-points, 5 steps): 18 s on 4 vCPUs (Intel Xeon).", "r²SCAN single point with band energies, 2 runs: 19 s (20 atoms, 54 k-points, bands at 80 k-points) and 28 s (120 atoms, 1 k-point, bands at 8 k-points) on 16 vCPUs (Intel Xeon).", "r²SCAN single point with band energies, 3 runs (20 atoms): from 9 s (6 k-points, bands at 9 k-points) to 14 s (54 k-points, bands at 12 k-points) on 4 vCPUs (Intel Xeon), summing to 33 s.", "The learned potential PET-MAD, relaxations of the shaken end members, with the choice of their supercell (120 atoms): 38 s on 4 vCPUs (Intel Xeon).", "HSE06 single point with band energies, 4 runs (20 atoms, bands at 9 k-points): from 19 s (36 k-points) to 44 s (24 k-points) on 16 vCPUs (Intel Xeon), summing to 1.8 min.", "icet and the learned potential PET-MAD, search for a special quasirandom structure, and its relaxation to start DFT from (120 atoms): 36 s on 4 vCPUs (Intel Xeon).", "r²SCAN+SOC single point with band energies, 2 runs (20 atoms, 6 k-points, bands at 9 k-points): 5 to 18 s each on 16 vCPUs (Intel Xeon).", "HSE06 single point with unfolded bands (120 atoms, 1 k-point, bands at 8 k-points): 34 min on 16 vCPUs (Intel Xeon).", "Together these used 10 vCPU-hours.", "Its runs, timed or not, include those on its pure end members."]}}